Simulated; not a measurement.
{"formula": "Tl2ZrW3O12", "space_group": "C2", "property": "electric field gradients and quadrupole couplings", "method": {"name": "r²SCAN", "program": "dft", "known_error": "In our tests on 74 crystals, 83 quadrupole couplings of various elements lay typically 10% from the measured ones, and within 25% four times in five, though small ones can be far off."}, "notes": ["The gradients are for atoms at rest. Vzz is the tensor's principal value of largest size. A coupling is the size of eQVzz/h, for the isotope's tabulated quadrupole moment Q (Stone, IAEA, INDC(NDS)-0833, 2021). A site's number counts its element's sites in the structure's order.", "Spin–orbit coupling is left out, which can move the gradients at and beside Tl and W. In our tests it moved some heavy elements' by next to nothing, and Bi's in Bi₂Se₃ by over half.", "The remaining notes are on the crystal's structure and ground state.", "In a wide-gap oxide of Ti, V, Nb, Ta, Mo or W, the gap in r²SCAN is typically 0 to 15% below the measured edge of absorption, by our tests."], "caution": "Some of these results are doubtful; see the notes after them.", "structure": {"cell": {"a": 12.701, "b": 7.533, "c": 7.375, "beta": 125.04}, "sites": [["Tl", "4c", 0.1443, 0, 0.3878], ["Zr", "2a", 0, 0.6204, 0], ["W", "2b", 0, 0.5829, 0.5], ["W", "4c", 0.249, 0.8331, 0.9837], ["O", "4c", 0.065, 0.633, 0.3322], ["O", "4c", 0.1227, 0.4297, 0.6909], ["O", "4c", 0.1258, 0.795, 0.6928], ["O", "4c", 0.1334, 0.4319, 0.0602], ["O", "4c", 0.1347, 0.8195, 0.0689], ["O", "4c", 0.1883, 0.1148, 0.9394]], "relaxed_in": "r²SCAN", "starting_structure": "a guess, made by putting other elements into another crystal's structure, and relaxing or resizing it with learned potentials"}, "values": {"sites": {"Tl": {"Vzz_1e21_V_per_m2": 12.2, "asymmetry": 0.92}, "Zr": {"Vzz_1e21_V_per_m2": -2.79, "asymmetry": 0.64, "isotope": "91Zr", "quadrupole_coupling_size_MHz": 11.9, "highest_NQR_line_MHz": 3.33}, "W1": {"Vzz_1e21_V_per_m2": -28.0, "asymmetry": 0.6}, "W2": {"Vzz_1e21_V_per_m2": -37.8, "asymmetry": 0.24}, "O1": {"Vzz_1e21_V_per_m2": 2.46, "asymmetry": 0.24, "Vzz_axis": "at 24° to its shortest bond (to W)", "isotope": "17O", "quadrupole_coupling_size_MHz": 1.52, "highest_NQR_line_MHz": 0.451}, "O2": {"Vzz_1e21_V_per_m2": 2.84, "asymmetry": 0.6, "Vzz_axis": "at 25° to its shortest bond (to W)", "isotope": "17O", "quadrupole_coupling_size_MHz": 1.76, "highest_NQR_line_MHz": 0.497}, "O3": {"Vzz_1e21_V_per_m2": 3.25, "asymmetry": 0.48, "Vzz_axis": "at 35° to its shortest bond (to W)", "isotope": "17O", "quadrupole_coupling_size_MHz": 2.01, "highest_NQR_line_MHz": 0.578}, "O4": {"Vzz_1e21_V_per_m2": 2.68, "asymmetry": 0.63, "Vzz_axis": "at 26° to its shortest bond (to W)", "isotope": "17O", "quadrupole_coupling_size_MHz": 1.66, "highest_NQR_line_MHz": 0.466}, "O5": {"Vzz_1e21_V_per_m2": 2.18, "asymmetry": 0.74, "Vzz_axis": "at 22° to its shortest bond (to W)", "isotope": "17O", "quadrupole_coupling_size_MHz": 1.35, "highest_NQR_line_MHz": 0.373}, "O6": {"Vzz_1e21_V_per_m2": 2.98, "asymmetry": 0.87, "Vzz_axis": "at 42° to its shortest bond (to W)", "isotope": "17O", "quadrupole_coupling_size_MHz": 1.84, "highest_NQR_line_MHz": 0.498}}}, "ground_state": {"method": "r²SCAN", "program": "dft", "energy_above_hull_meV_per_atom": 3, "magnetic_order": "none"}, "notes_on_the_results": {"notes": ["By Löwdin's projections, O2's p orbital along the axis of Vzz holds 1.58 electrons, and the two across it 1.65 each on average; O3's p orbital along the axis of Vzz holds 1.58 electrons, and the two across it 1.65 each on average; O6's p orbital along the axis of Vzz holds 1.57 electrons, and the two across it 1.63 each on average. These counts move charge from anions to cations, so they compare only between sites with like neighbours, and to about 0.03 electron. In our tests an imbalance of under 0.2 electron followed the gradient poorly.", "We haven't compared a gradient at Tl, W1 and W2 with measurement, so the known error doesn't cover it.", "Where the asymmetry is near 1, Vzz's sign and axis say little."]}, "run_times": {"this_property": ["r²SCAN single point with electric field gradients (18 atoms, 5×5×5 k-mesh): 11 s on 16 vCPUs (AMD EPYC).", "r²SCAN single point (18 atoms, 5×5×5 k-mesh): 16 s on 16 vCPUs (AMD EPYC).", "Together these used 7.2 vCPU-minutes."]}}